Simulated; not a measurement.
{"formula": "HoAsO4", "space_group": "I4_1/amd", "property": "phonon spectrum", "method": {"name": "harmonic phonons by finite displacements in r²SCAN", "program": "Our DFT code for the forces and phonopy 4.13 for the interpolation, with our own scripts for the force constants and sums", "known_error": "In our tests of r²SCAN on insulators without moments, the highest optical frequency at Γ, without any longitudinal shift, was typically 1.3% from the measured one (91 crystals) and the entropy at 298 K 1.2% (62), with nine in ten within about 6 and 4%, but one soft polar mode was 30% too low."}, "notes": ["The force constants are from frozen waves at 4 distinct wavevectors, on a superlattice that is at least 11 Å across.", "The LO–TO splitting is from Born charges and ε∞ found by perturbation theory in our DFT code with r²SCAN.", "The optical frequencies at Γ are without the shift of the longitudinal modes.", "The sums over the modes are given whether or not the crystal survives to each temperature, and leave out anharmonicity and thermal expansion.", "The sums also lack the part of the 4f electrons that are held in the core.", "An instability between the calculated wavevectors could be missed, as could a weak one to a uniform strain.", "The Debye temperature is that of a Debye spectrum with the same mean frequency, and can lie far from the usual one, which rests on the sound waves.", "The dispersion's lines are in the reciprocal axes of the conventional cell, and run from Γ up to the wave that doubles the primitive cell. A point with * is interpolated, which is least sure for the lowest branches, and can make a real mode imaginary. At ζ = 0 the longitudinal modes have their shift for that direction.", "Wavevectors q are in the reciprocal axes of the conventional cell.", "Our tests of these vibrations against measurement had no crystal with a partly filled 4f shell in the core.", "The remaining notes are on the crystal's structure and ground state.", "Ho is calculated as trivalent, with its 4f electrons held in the core, so their moment and levels are left out. Its PAW file is pslibrary's, regenerated with an added f projector that was set by agreement with VASP.", "The gap in r²SCAN is usually too narrow, but the 4f levels that are left out, above all Pr's and Tb's, can really lie inside a wide gap, and make the real one narrower still."], "caution": "The crystal's structure or ground state is in some doubt; see the notes after the results.", "structure": {"origin_choice": 2, "cell": {"a": 7.027, "c": 6.264}, "sites": [["Ho", "4a", 0, 0.75, 0.125], ["As", "4b", 0, 0.25, 0.375], ["O", "16h", 0, 0.068, 0.1995]], "relaxed_in": "r²SCAN", "starting_structure": "a calculated one from the Materials Project"}, "values": {"has_imaginary_modes": false, "highest_frequency_cm-1": 948, "optical_frequencies_at_gamma_cm-1": [93, 114, 114, 131, 158, 158, 181, 181, 203, 228, 231, 245, 246, 246, 306, 306, 332, 332, 341, 402, 430, 430, 447, 491, 502, 794, 794, 827, 827, 857, 878, 881, 893], "highest_longitudinal_frequency_at_gamma_cm-1": 940, "frequencies_at_zone_boundary_cm-1": {"q = (0, 0, 1)": [56, 56, 108, 108, 128, 128, 173, 173, 176, 176, 193, 193, 236, 236, 270, 270, 273, 273, 277, 277, 342, 342, 436, 436, 450, 450, 486, 486, 792, 792, 836, 836, 879, 879, 912, 912], "q = (1/2, 0, 1/2)": [74, 101, 111, 120, 135, 136, 137, 156, 172, 179, 193, 204, 225, 238, 239, 259, 273, 285, 292, 316, 353, 375, 387, 420, 422, 444, 511, 531, 796, 824, 827, 833, 861, 879, 883, 938], "q = (1/2, 1/2, 0)": [93, 93, 116, 116, 139, 139, 155, 155, 178, 178, 178, 178, 239, 239, 242, 242, 265, 265, 298, 298, 372, 372, 415, 415, 457, 457, 489, 489, 812, 812, 870, 870, 875, 875, 887, 887]}, "dispersion_cm-1": {"(ζ, 0, 0)": {"ζ = 0": [0, 0, 0, 93, 114, 114, 131, 158, 158, 181, 203, 221, 228, 231, 245, 246, 246, 306, 306, 332, 341, 394, 402, 430, 430, 447, 491, 502, 794, 827, 827, 857, 878, 881, 893, 904], "ζ = 1/2*": [40, 72, 112, 118, 129, 132, 143, 157, 176, 178, 192, 194, 236, 237, 244, 250, 250, 276, 297, 315, 342, 376, 417, 435, 435, 467, 481, 496, 794, 822, 832, 863, 876, 885, 885, 911], "ζ = 1": [56, 56, 108, 108, 128, 128, 173, 173, 176, 176, 193, 193, 236, 236, 270, 270, 273, 273, 277, 277, 342, 342, 436, 436, 450, 450, 486, 486, 792, 792, 836, 836, 879, 879, 912, 912]}, "(ζ, ζ, 0)": {"ζ = 0": [0, 0, 0, 93, 114, 114, 131, 158, 158, 181, 203, 221, 228, 231, 245, 246, 246, 306, 306, 332, 341, 394, 402, 430, 430, 447, 491, 502, 794, 827, 827, 857, 878, 881, 893, 904], "ζ = 1/4*": [53, 67, 83, 109, 120, 128, 132, 164, 165, 178, 195, 206, 234, 238, 240, 243, 247, 293, 294, 327, 348, 398, 400, 426, 427, 471, 481, 499, 799, 822, 844, 863, 877, 880, 887, 903], "ζ = 1/2": [93, 93, 116, 116, 139, 139, 155, 155, 178, 178, 178, 178, 239, 239, 242, 242, 265, 265, 298, 298, 372, 372, 415, 415, 457, 457, 489, 489, 812, 812, 870, 870, 875, 875, 887, 887]}, "(0, 0, ζ)": {"ζ = 0": [0, 0, 0, 93, 114, 114, 131, 158, 158, 181, 181, 203, 228, 245, 246, 246, 302, 306, 306, 332, 332, 341, 402, 430, 430, 491, 502, 520, 794, 794, 827, 827, 878, 881, 893, 940], "ζ = 1/2*": [70, 70, 100, 100, 126, 138, 138, 148, 161, 194, 194, 213, 214, 242, 248, 252, 252, 305, 305, 320, 350, 350, 403, 418, 418, 450, 514, 532, 796, 796, 827, 827, 864, 880, 885, 948], "ζ = 1": [56, 56, 108, 108, 128, 128, 173, 173, 176, 176, 193, 193, 236, 236, 270, 270, 273, 273, 277, 277, 342, 342, 436, 436, 450, 450, 486, 486, 792, 792, 836, 836, 879, 879, 912, 912]}}, "density_of_states": {"bin_width_cm-1": 50, "percent_of_modes": [1, 5, 14, 13, 10, 10, 5, 5, 9, 4, 4, 0, 0, 0, 0, 2, 8, 10, 3]}, "mean_frequency_cm-1": 392, "mean_frequency_by_element_cm-1": {"Ho": 143, "As": 344, "O": 466}, "debye_temperature_of_the_mean_frequency_K": 752, "widest_gap_cm-1": 259, "branch_groups": [{"branches": 28, "range_cm-1": [0, 533], "kinetic_energy_percent": {"O": 61, "Ho": 21, "As": 18}}, {"branches": 8, "range_cm-1": [792, 948], "kinetic_energy_percent": {"O": 87, "As": 13}}], "zero_point_energy_meV_per_atom": 72.9, "vibrational_free_energy_meV_per_atom": {"50 K": 73, "100 K": 71, "200 K": 62, "298 K": 45, "600 K": -41, "1000 K": -209}, "vibrational_entropy_J_per_K_mol_atoms": {"50 K": 1.2, "100 K": 5.0, "200 K": 13.0, "298 K": 19.7, "600 K": 34.1, "1000 K": 46.1}, "isochoric_heat_capacity_J_per_K_mol_atoms": {"50 K": 3.0, "100 K": 8.3, "200 K": 14.8, "298 K": 18.3, "600 K": 22.6, "1000 K": 24.0}, "isochoric_specific_heat_at_298_K_J_per_g_K": 0.361, "mean_on_site_force_constant_N_per_m": {"Ho": 242, "As": 809, "O": 274}, "rms_displacement_along_one_axis_at_298_K_Å": {"Ho": 0.063, "As": 0.061, "O": 0.089}, "rms_displacement_along_one_axis_at_0_K_Å": {"Ho": 0.029, "As": 0.033, "O": 0.058}, "rms_displacement_by_axis_at_298_K_Å": {"Ho": {"c": 0.057, "perpendicular to c": 0.066}, "As": {"c": 0.052, "perpendicular to c": 0.066}, "O": {"c": 0.075, "perpendicular to c": 0.095}}}, "measured": ["The measured highest Raman-active phonon that isn't an LO mode is 895 cm⁻¹, the highest Raman-active mode, at room temperature, by Raman scattering, on a single crystal (Barros de Oliveira, thesis, 2012).", "A measured frequency includes anharmonicity, which a harmonic one leaves out, and a mode that the measurement doesn't see can lie higher."], "ground_state": {"method": "r²SCAN", "program": "our DFT code", "energy_above_hull_meV_per_atom": 0, "magnetic_order_without_4f_moments": "none"}, "notes_on_the_results": {"notes": ["The zone's boundary is listed only where a wave doubles the cell. The softest mode there has 64% of its kinetic energy on Ho, 21% on As and 15% on O, and moves the atoms mostly perpendicular to c. Ho moves furthest.", "The remaining notes are on the crystal's structure and ground state.", "Only estimates put some other structures of this formula higher, so one may still be lower. They rest partly on a stored DFT result in our DFT code's r²SCAN+rVV10, shifted by a fit to the scale of our DFT code's r²SCAN, and partly on a structure that a learned potential relaxed, and DFT didn't."]}, "run_times": {"this_property": ["Our DFT code, r²SCAN single point, 28 runs: from 10 s (12 atoms, 4×4×4 k-mesh) to 42 s (24 atoms, 32 k-points) on 4 vCPUs (AMD EPYC), summing to 13 min.", "Our DFT code, r²SCAN DFPT permittivity and Born charges with their ground state (12 atoms, 4×4×4 k-mesh, 4×4×4 k-mesh for the field's response in a reduced basis, 8×8×8 k-mesh for the sum of the electric susceptibility): 1.9 min on 4 vCPUs (Intel Xeon 6975P-C).", "phonopy, phonon spectrum and thermal properties from given force constants (12 atoms): 4 s on 4 vCPUs (Intel Xeon).", "phonopy, phonon density of states from given force constants (12 atoms): 2 s on 4 vCPUs (Intel Xeon).", "phonopy, phonon dispersion from given force constants (12 atoms): 1 s on 4 vCPUs (Intel Xeon).", "Together these used 61 vCPU-minutes."]}}